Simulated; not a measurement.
{"formula": "Mn(BF4)2", "space_group": "C2/m", "property": "electric field gradients and quadrupole couplings", "method": {"name": "r²SCAN+U+rVV10 (U = 1.7 eV on Mn)", "program": "dft", "known_error": "In our tests on 74 crystals, none a known magnet or with a U, 83 quadrupole couplings lay typically 10% from the measured ones, but small ones can be far off, and in four salts with nearly degenerate d orbitals Fe's Mössbauer splittings were mostly 1.6 to 3 times too large."}, "notes": ["The gradients are for atoms at rest. Vzz is the tensor's principal value of largest size. A coupling is the size of eQVzz/h, for the isotope's tabulated quadrupole moment Q (Stone, IAEA, INDC(NDS)-0833, 2021). A site's number counts its element's sites in the structure's order.", "The gradients are those of the magnetic state, whose order, uneven filling of the orbitals or slight distortion can give a site a gradient or an asymmetry that the structure's symmetry forbids. Where it makes a site's atoms differ, the largest is given. An NQR line leaves out the hyperfine field of that order, which would split it.", "The remaining notes are on the crystal's structure and ground state.", "In our tests on five chlorides and bromides, the gap in r²SCAN with a U was up to 1.5 eV too narrow. We have tested no fluoride, whose gap may be several eV too narrow.", "r²SCAN+U+rVV10 can choose the wrong magnetic order, or give one to a crystal that really has none."], "caution": "Some of these results are doubtful; see the notes after them.", "structure": {"cell": {"a": 9.282, "b": 5.396, "c": 5.049, "beta": 105.56}, "sites": [["Mn", "2a", 0, 0, 0], ["B", "4i", 0.2008, 0, 0.6792], ["F", "4i", 0.1595, 0, 0.3875], ["F", "4i", 0.3523, 0, 0.7765], ["F", "8j", 0.1328, 0.206, 0.7723]], "relaxed_in": "r²SCAN+U+rVV10 (U = 1.7 eV on Mn)", "starting_structure": "a calculated one from the Alexandria database"}, "values": {"sites": {"Mn": {"Vzz_1e21_V_per_m2": 4.65, "asymmetry": 0.93, "isotope": "55Mn", "quadrupole_coupling_size_MHz": 37.1, "highest_NQR_line_MHz": 9.93}, "B": {"Vzz_1e21_V_per_m2": -0.61, "asymmetry": 0.18, "Vzz_axis": "towards a neighbouring F", "isotope": "11B", "quadrupole_coupling_size_MHz": 0.6, "highest_NQR_line_MHz": 0.302}, "F1": {"Vzz_1e21_V_per_m2": 17.0, "asymmetry": 0.01}, "F2": {"Vzz_1e21_V_per_m2": 15.0, "asymmetry": 0.16}, "F3": {"Vzz_1e21_V_per_m2": 13.2, "asymmetry": 0.41}}}, "ground_state": {"method": "r²SCAN+U+rVV10", "program": "dft", "energy_above_hull_meV_per_atom": 52, "magnetic_order": "ferromagnetic", "kind_of_order_is_decided_in_this_method": false}, "notes_on_the_results": {"notes": ["By Löwdin's projections, B's p orbital along the axis of Vzz holds 0.53 electrons, and the two across it 0.51 each on average. These counts move charge from anions to cations, so they compare only between sites with like neighbours, and to about 0.03 electron. In our tests an imbalance of under 0.2 electron followed the gradient poorly.", "Where the asymmetry is near 1, Vzz's sign and axis say little.", "The remaining notes are on the crystal's structure and ground state.", "The crystal lies 52 meV per atom above another structure of this formula, a measured one (COD 4331423) in space group Pnma.", "The magnetic order is undecided, since the lowest states are too close to rank with confidence.", "The gap depends on the order: in r²SCAN+U+rVV10 and on the same k-points, another state, with opposed spins and no net moment, has a gap that is 0.10 eV wider."]}, "run_times": {"this_property": ["r²SCAN+U+rVV10 single point with electric field gradients (11 atoms, 336 k-points, spin-polarised): 16 s on 16 vCPUs (AMD EPYC).", "r²SCAN+U+rVV10 single point (11 atoms, 336 k-points, spin-polarised): 17 s on 16 vCPUs (AMD EPYC).", "Together these used 8.8 vCPU-minutes."]}}